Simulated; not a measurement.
{"fragment": "Rh(EtCp)(cod)", "formula": "RhC15H21", "covered_by": "CO*, 13 in the cell, or 7.3 a nm²", "abbreviations": {"EtCp": "ethylcyclopentadienyl, C7H9", "cod": "1,5-cyclooctadiene, C8H12"}, "face": "Rh(211)", "about": "Part of a network of reactions for the thermal atomic layer deposition of Rh on itself. The slab was cut from the crystal at rev-vdW-DF2's lattice (a = 3.811 Å), and is 8.4 Å thick, with its lowest 50% of atoms held. It has (111) terraces three atoms wide, between (100) steps. In rev-vdW-DF2's tests of this slab with Cl, CO and an adatom, a finer k-mesh than the energies' moved an energy of adsorption by up to 0.02 eV (1.3%), a wider cell (where the site was the same) by 0.006 eV (0.4%), and more held layers by 0.03 eV (1.7%), where the percentages are of those energies' mean size. The clean slab has no moment in rev-vdW-DF2, but r²SCAN+rVV10 has a magnetic state that is 2 meV an atom lower, which isn't used.", "method": "Plane-wave PAW DFT in our DFT code. rev-vdW-DF2 made the structures and vibrations, from starts that learned potentials proposed, and r²SCAN+rVV10, optB88-vdW and RPBE are single points on those structures. optB88-vdW is close kin to rev-vdW-DF2, so their agreement shows little. RPBE has no dispersion, so it binds large fragments too weakly, to the slab and to each other. A star marks what is adsorbed. Energies are electronic, with no zero-point energy unless they say so. PET-MAD ran with D3 dispersion. The slab is Rh120, with its lowest 60 atoms held, in a cell of 1.78 nm² by 30 Å, with a dipole correction. Its k-mesh is 2×2 shifted for structures and 2×2 shifted for energies, which are extrapolated from a Gaussian smearing of 0.2 eV. Each energy had a search for lower electronic states. rev-vdW-DF2's also tested for a magnet, and the other methods have spin only where it found one. In a bond or a structure the slab's atoms are marked (s) and the layer's (l), and z is from the slab's highest atom under the layer alone. Atoms count as bonded within 1.22 times the sum of their covalent radii plus 0.1 Å, and hollows of different stacking aren't told apart. Wavenumbers are with the slab held still, so by the reduced mass the stretch of a bond to one of its atoms is too low, by up to about half where that atom is much the lighter. The layer is held still too, so the stretch of a heavy atom's bond to one of its light atoms can be several times too low. The layer's copies are spectators, and whatever the equation names is added to them. Every structure has that same count, which stay whole on the slab but are arranged anew, and its energy is taken against the layer alone, as its own search arranged it, which needn't be the lowest way. What is added can squeeze the spectators into the rest of a small cell, which can cost more than on a wide face at this coverage. Only a metal atom that is added, bare or in a complex, may bond to spectators, and not if one of its ligands is their like. Any other bond to one counts as another species, and so as another step. Whether such a layer would form, or last at a process's temperature, isn't tested here.", "the_layer_alone_in_rev-vdW-DF2": {"copies_by_their_bonds": {"C to 2 Rh": 9, "C to 3 Rh": 4}}, "known_errors": ["Against 9 binding energies of H, O and small molecules on Ru, Rh and Ir, derived from measurements, the mean absolute error was 0.33 eV (29% of the mean size) in rev-vdW-DF2, 0.49 (43%) in r²SCAN+rVV10, 0.33 (29%) in optB88-vdW and 0.29 (25%) in RPBE. In rev-vdW-DF2, all of them were too strong. RPBE's error is mostly that of NH₃ and two alkanes, which it binds too weakly or not at all. In rev-vdW-DF2, 7 differences between them of over 0.2 eV (0.61 on average) were 25% off, and 100% had the right sign. So rev-vdW-DF2 missed our pass mark (0.2 eV and 25%, with differences under 50% off and 85% right in sign). Trends between faces are barely tested. No measured case had a halogen, a precursor or a large ligand, or was on Mo or a compound.", "In all 26 whole reactions that were checked against tabulated enthalpies (of metal halides, carbonyls and RuO₄), all four methods put the way from the gaseous precursor to the film too far uphill, by a mean 1.6 to 1.9 eV a molecule (47% to 57% of the mean size). Their spread doesn't show this error, and how it's shared among the steps is unknown.", "That check is of clean faces. Among spectators only two values were checked, water's binding among O on Ru and CO's barrier to burning among O on Rh (with 0.44 of a layer, against the measured 0.5), and the mean absolute error was 0.18 eV (20% of the mean size) in rev-vdW-DF2, 0.33 (37%) in r²SCAN+rVV10, 0.18 (21%) in optB88-vdW and 0.27 (30%) in RPBE. These are too few for a pass.", "A lower arrangement may exist. A fragment that is no step's reactant has seldom had such a start.", "Of 161 random states and tops on covered faces, a search twice as long from another seed found one lower by over 0.1 eV for 29 (18%), by 1.12 eV at most, and only a higher one for 25. It found one for 1 of the 2 that had none.", "In 14 random cases with no spin in the narrower cells, VASP's r²SCAN+rVV10 gave the saddles' heights over their two ends within 0.008 eV of this program's on average (1.0% of their mean size), and 0.04 eV at worst."], "search": "The learned potential PET-MAD relaxed 56 starts, and then 48 changes to the lowest. The starts brought the free molecule down onto the layer or into a hole in it, or took its poses from the clean face, so a lower form may lie behind a barrier. One more had DFT's state on the clean face, held while the spectators settled. Another learned potential relaxed the lowest again. DFT relaxed 6 of the proposed structures.", "reaction": "Rh(EtCp)(cod)(g) → Rh(EtCp)(cod)*", "its_energy_eV": {"covered": {"rev-vdW-DF2": -2.05, "r²SCAN+rVV10": -2.74, "optB88-vdW": -2.09, "RPBE": 2.44, "range": "5.18 eV, 222% of their mean size (0.69 eV without RPBE)", "signs": "differ, but only by RPBE's"}, "clean": {"rev-vdW-DF2": -3.24, "r²SCAN+rVV10": -3.89, "optB88-vdW": -3.16, "RPBE": 0.31}}, "rise_from_the_clean_face_eV": {"rev-vdW-DF2": 1.19, "r²SCAN+rVV10": 1.15, "optB88-vdW": 1.07, "RPBE": 2.13, "range": "1.06 eV, 77% of their mean size (0.12 eV without RPBE)", "signs": "agree"}, "entrance": "PET-MAD pressed the molecule through the layer onto the slab and lifted it off in several ways, and DFT relaxed only the highest point of the lowest one or two, with the height of its centre held and springs that keep its bonds from stretching far, which can raise it. A point whose layer then moved by over 0.8 Å is passed over, so the easiest way in may be lower. It lay 5.0 Å from the slab, and at -0.70 eV against the free molecule in rev-vdW-DF2. So no clear barrier over the gas was seen, but the potential may hide one further in. The layer moved by up to 0.4 Å in that relaxation, so a point further in may lie higher.", "in_rev-vdW-DF2": {"bonded": "Rh to 3 Rh; C to 1 Rh (×4)", "bonded_on_the_clean_face": "Rh to 5 Rh; C to 1 Rh (×5)", "bonds_to_the_slab_Å": {"Rh1–Rh(s)": [2.74, 2.75, 2.92], "C9–Rh(s)": [2.34], "C10–Rh(s)": [2.17], "C12–Rh(s)": [2.17], "C14–Rh(s)": [2.38]}, "own_bonds_Å": {"C2–C6": 1.54, "C6–C9": 1.5, "C9–C10": 1.43, "C10–C12": 1.48, "Rh1–C14": 2.49, "C12–C14": 1.44, "Rh1–C16": 2.1, "C9–C16": 1.46, "C14–C16": 1.45, "Rh1–C18": 2.21, "Rh1–C20": 2.19, "C18–C20": 1.4, "C20–C22": 1.51, "C22–C25": 1.55, "Rh1–C28": 2.24, "C25–C28": 1.52, "Rh1–C30": 2.21, "C28–C30": 1.4, "C30–C32": 1.5, "C18–C35": 1.51, "C32–C35": 1.53}, "bader_charge_e": 0.71, "bader_charges_e": {"Rh1": 0.37, "C2": 0.03, "C6": 0.07, "C9": -0.07, "C10": -0.1, "C12": -0.09, "C14": -0.11, "C16": -0.05, "C18": -0.08, "C20": -0.06, "C22": 0.05, "C25": 0.04, "C28": -0.07, "C30": -0.06, "C32": 0.05, "C35": 0.05}, "work_function_eV": {"the_layer_alone": 6.81, "with_it": 5.33}, "wavenumbers_cm-1": "54 70 82 84 88 92 99 128 150 163 192 194 206 214 219 248 260 300 308 327 348 367 392 403 445 464 494 536 571 596 646 669 682 755 769 779 784 786 809 815 832 852 856 865 877 878 919 942 950 957 964 974 987 994 1010 1015 1032 1046 1060 1078 1141 1159 1161 1177 1192 1203 1217 1236 1242 1274 1278 1284 1293 1315 1320 1328 1336 1354 1357 1378 1396 1404 1418 1430 1432 1440 1450 1464 1475 1495 2915 2921 2942 2953 2962 2976 2978 2985 2992 3000 3005 3022 3033 3038 3040 3049 3050 3055 3091 3094 3121", "to_the_nearest_spectators_Å": ["H7–O(l) 2.15", "H31–O(l) 2.16", "H13–O(l) 2.47"], "structure_Å": "Rh1 0.00 0.00 1.82; C2 2.86 3.47 4.04; H3 2.70 4.43 4.55; H4 2.79 2.66 4.79; H5 3.88 3.47 3.63; C6 1.82 3.29 2.92; H7 1.91 4.13 2.22; H8 0.80 3.34 3.35; C9 2.02 2.00 2.20; C10 3.04 1.72 1.23; H11 3.81 2.45 0.97; C12 3.30 0.26 1.23; H13 4.31 -0.13 1.03; C14 2.43 -0.34 2.21; H15 2.63 -1.31 2.67; C16 1.68 0.73 2.85; H17 1.50 0.74 3.93; C18 -2.08 0.64 2.19; H19 -2.43 1.01 1.22; C20 -1.20 1.46 2.92; H21 -0.95 2.43 2.48; C22 -1.03 1.34 4.41; H23 -0.19 1.98 4.73; H24 -1.92 1.76 4.90; C25 -0.77 -0.12 4.88; H26 -0.10 -0.10 5.76; H27 -1.70 -0.58 5.22; C28 -0.14 -1.00 3.82; H29 0.87 -1.35 4.05; C30 -0.82 -1.77 2.87; H31 -0.27 -2.62 2.46; C32 -2.30 -1.80 2.70; H33 -2.53 -2.18 1.69; H34 -2.74 -2.54 3.39; C35 -2.94 -0.42 2.84; H36 -3.92 -0.43 2.34; H37 -3.15 -0.15 3.88; Rh(s) -0.64 0.12 -0.84; Rh(s) 1.26 1.89 -0.01; Rh(s) 1.88 -0.71 -0.07; O(l) 3.70 5.01 1.41; O(l) -1.36 -4.12 1.34; O(l) 4.62 -2.53 1.52"}, "doubts": ["Some of these results are doubtful; see the notes after them."], "notes_on_the_results": {"doubts": ["Rh(EtCp)(cod)* on the clean face has a ring that lies on the slab, and holds its Rh by only one carbon, so it's well on the way to splitting.", "In rev-vdW-DF2 1 of 5 starts of Rh(EtCp)(cod)* on the clean face didn't stay as they were. The lowest of those became Rh(cod)* + (EtCp)*, 1.08 eV below the given state, which may be short-lived."]}, "run_times": ["a search for a fragment's layers with the learned potential PET-MAD (192 atoms): 8,826 s on 16 vCPUs (AMD EPYC).", "anneals by molecular dynamics, and relaxations with a learned potential, and not DFT (146 atoms): 90 s on one shared H100.", "relaxations with a learned potential, and not DFT, 2 runs (146 to 183 atoms): 2 to 3 s each on one shared H100.", "rev-vdW-DF2 relaxation of a slab in our DFT code, 10 runs (146 to 183 atoms): 480 to 3,795 s each on 16 vCPUs (AMD EPYC, Intel Xeon).", "rev-vdW-DF2 single point on a slab in our DFT code, with a search for lower electronic states, 8 runs (146 to 183 atoms): 87 to 2,709 s each on 16 vCPUs (AMD EPYC, Intel Xeon).", "a search for a fragment's poses with the learned potential PET-MAD (157 atoms): 3,440 s on 16 vCPUs (AMD EPYC).", "a search for a fragment's poses among spectators with the learned potential PET-MAD (183 atoms): 2,257 s on 16 vCPUs (AMD EPYC).", "a search for spectators' places around a held fragment with the learned potential PET-MAD (183 atoms): 324 s on 16 vCPUs (AMD EPYC).", "r²SCAN+rVV10 single point on a slab in our DFT code, with a search for lower electronic states, 4 runs (146 to 183 atoms): 292 to 803 s each on 16 vCPUs (AMD EPYC).", "optB88-vdW single point on a slab in our DFT code, with a search for lower electronic states, 4 runs (146 to 183 atoms): 104 to 155 s each on 16 vCPUs (AMD EPYC).", "RPBE single point on a slab in our DFT code, with a search for lower electronic states, 4 runs (146 to 183 atoms): 108 to 252 s each on 16 vCPUs (AMD EPYC, Intel Xeon).", "rev-vdW-DF2 force constants of an adsorbate by finite differences in our DFT code, 7 runs (183 atoms): 1,508 to 3,561 s each on 16 vCPUs (AMD EPYC, Intel Xeon).", "rev-vdW-DF2 relaxation with a molecule's height held in our DFT code, with the learned potential PET-MAD choosing the steps, 2 runs (183 atoms): 964 to 1,230 s each on 16 vCPUs (AMD EPYC, Intel Xeon)."]}